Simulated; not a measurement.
{"formula": "Tl3CuMn2Cl9", "space_group": "C2/m", "property": "effective masses", "method": {"name": "r²SCAN+U without spin–orbit coupling or phonons, as the bare bands' conductivity masses, averaged over each edge's carriers at 300 K", "program": "The DFT code and BoltzTraP2 26.3.1", "known_error": "We have no test on magnets, whose masses depend strongly on the functional and the U."}, "notes": ["A carrier's mass is the harmonic mean over directions.", "The distance to the next band is the least at one k-point, among the states within 0.1 eV of the edge.", "The moments are held in their order, which a real crystal may have lost at 300 K. Another order, even of nearly the same energy, can halve or double a heavy mass.", "These masses can depend strongly on the U, and with the same U two codes differed by a quarter in one of our tests. Real carriers in such a crystal may hop as small polarons, which are left out.", "The remaining notes are on the crystal's structure and ground state.", "r²SCAN binds monovalent Cu in halides too weakly against divalent Cu and the metal, by 0.3 to 0.5 eV for each Cu atom in our tests against measurement. So it makes the real CuCl, CuBr and CuI unstable, and halides with less Cu too stable.", "r²SCAN+U can choose the wrong magnetic order, or give one to a crystal that really has none."], "caution": "Some of these results are doubtful; see the notes after them.", "values": {"electron_mass_mₑ": 0.73, "electron_masses_by_direction_mₑ": {"normal to the ab plane": 0.43, "along b": 0.62, "along a": 5.7}, "electron_density_of_states_mass_mₑ": 0.87, "effective_density_of_conduction_states_at_300_K_per_cm3": 2.1e+19, "distance_to_the_next_conduction_band_of_its_spin_eV": 3.41, "hole_mass_mₑ": 1.5, "hole_masses_by_direction_mₑ": {"at 6° from [10−1]": 0.75, "at 15° from [101]": 2.2, "along b": 4.8}, "hole_density_of_states_mass_mₑ": 2.9, "effective_density_of_valence_states_at_300_K_per_cm3": 1.2e+20, "distance_to_the_next_valence_band_of_its_spin_eV": 0.23}, "structure": {"cell": {"a": 12.395, "b": 6.926, "c": 8.608, "beta": 92.08}, "sites": [["Tl", "2a", 0, 0, 0], ["Tl", "4i", 0.3283, 0, 0.6676], ["Cu", "2c", 0, 0, 0.5], ["Mn", "4i", 0.3386, 0, 0.1722], ["Cl", "2b", 0, 0.5, 0], ["Cl", "4e", 0.25, 0.25, 0], ["Cl", "4i", 0.1885, 0, 0.3452], ["Cl", "8j", 0.067, 0.2381, 0.6685]], "relaxed_in": "r²SCAN+U (U = 1.7 eV on Mn)", "starting_structure": "a calculated one from the Alexandria database"}, "ground_state": {"method": "r²SCAN+U", "program": "dft", "energy_above_hull_meV_per_atom": 19, "magnetic_order": "antiferromagnetic"}, "notes_on_the_results": {"notes": ["The gap of these bands, 0.46 eV, is well under HSE06's, 1.53, but HSE06 can overstate the gaps of such compounds, so either may be the nearer.", "The real crystal may be a metal, without these band edges.", "The magnetic cell is twice as large as the crystal's primitive cell. That folds the bands, so the next band can be the same one, brought from another wavevector.", "The remaining notes are on the crystal's structure and ground state.", "The crystal's relaxation began in space group P-3m1 with 15 atoms in the primitive cell, and didn't keep that symmetry.", "Against the structure on which the magnetic orders were first compared, the lowest one's relaxation strains the crystal by up to 3.3% and shifts atoms by up to 0.30 Å.", "The ground state's band edges weren't searched for again with spin–orbit coupling, so its gap with that may be too wide.", "The crystal has moments on Cu, which has no U, and in our tests on such compounds the gap in r²SCAN+U was typically a third of HSE06's."]}, "run_times": {"this_property": ["r²SCAN+U single point with band energies, 8 runs (30 atoms, 144 k-points, spin-polarised): from 39 s (bands at 26 k-points) to 5.3 min (bands at 160 k-points) on 16 vCPUs, summing to 21 min.", "BoltzTraP2, band interpolation and Boltzmann transport (30 atoms, 8 bands, 481 irreducible k-points): 9 s on 4 vCPUs (AMD EPYC).", "Together these used 5.7 vCPU-hours."]}}